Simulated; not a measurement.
{"guest": "F", "face": "Ru(10-10)", "about": "F in place of Ru, from the face inwards. That bears on whether it gathers at the face of a growing film of Ru, or is buried in it.", "method": "Plane-wave PAW DFT in VASP 6.6.1, with its usual datasets at 450 eV. rev-vdW-DF2 made the structures, from the proposals of the learned potential PET-MAD. RPBE, BEEF-vdW and r²SCAN+rVV10 are single points on those, with all lengths scaled to each one's own lattice. The face is an ideal one, in a small cell with no other defect, and energies are electronic unless they say otherwise. The slab is Ru60, 10.0 Å thick with its lowest 18 atoms held, in a cell of 0.69 nm² by 23.7 Å. Its k-mesh is 3×3 for structures and 4×4 shifted for energies, which are extrapolated from a Gaussian smearing of 0.2 eV, and have a dipole correction. The slab's runs have no spin, and each state was tested for a magnet from one start in rev-vdW-DF2. Against rev-vdW-DF2's, lengths are +0.9% in RPBE, +0.8% in BEEF-vdW, -0.3% in r²SCAN+rVV10. The guest is counted from HF less ½ H2, in the gas, and the atom that it replaces from solid Ru.", "search": "One Ru atom was replaced in each of 4 of its planes. At each site, PET-MAD relaxed 32 starts up to 1.5 Å off the site, and DFT the lowest one or two that stayed within 2.4 Å of it and left the other atoms on theirs. Any structure in which whole planes of the film had slid was set aside, even if lower, since these values are for the unfaulted film. The guest may be lower between the atoms, on top of the face, or where a neighbour has filled the site, none of which is sought here, and nor is any barrier.", "known_errors": ["Our check against measurements, mostly quoted ones, had only lone atoms in pure metals, with no halogen and only two on a lattice site. It added the interstitials' zero-point energies. For the deepest H's energy against the enthalpy of solution in the bulk, in 14 cases (H), rev-vdW-DF2 was off by a mean 0.11 eV (24% of their mean size), and by 21% in the changes between them, which met our mark. The first figure is 42% in RPBE, 52% in BEEF-vdW and 23% in r²SCAN+rVV10. For the face's state against the deepest, beside the enthalpy of segregation, in 15 cases (C, S, Si and H), rev-vdW-DF2 was off by a mean 0.29 eV (23% of their mean size), and by 56% in the changes between them, which missed our mark. The first figure is 25% in RPBE, 25% in BEEF-vdW and 30% in r²SCAN+rVV10. Those on a lattice site were off by 0.70 eV (50%) and 0.75 eV (79%), against measurements that we had marked beforehand as weak.", "In random samples, the differences between a case's states and tops moved by a mean 0.01 eV (1% of their mean size) and at most 0.10 eV, in 174 cases, with two more k-points each way in rev-vdW-DF2. Lone atoms' formation energies then moved by a mean 0.01 eV (1% of their mean size) and at most 0.14 eV, in 171 cases. The Bader charges' grid wasn't tested.", "Our DFT code, a second code with its own datasets, differed on the energies between states and tops by a mean 0.02 eV (1% of their mean size) and at most 0.14 eV, in 122 cases, and in r²SCAN+rVV10 by a mean 0.02 eV (1% of their mean size) and at most 0.15 eV, in 122 cases. It didn't repeat the formation energies.", "On lattice sites, a larger slab moved those differences in rev-vdW-DF2 by a mean 0.11 eV (13% of their mean size) and at most 0.53 eV, in 18 cases, and the formation energies by a mean 0.09 eV (5% of their mean size) and at most 0.59 eV, in 20 cases.", "Between the atoms, a larger slab moved those differences in rev-vdW-DF2 by a mean 0.08 eV (4% of their mean size) and at most 0.37 eV, in 9 cases, and the formation energies by a mean 0.05 eV (4% of their mean size) and at most 0.20 eV, in 9 cases.", "With three times the starts, on the same potential, 1 of 119 states and 1 of 15 tops were new or over 0.05 eV lower."], "sites": [{"site_under_the_outermost_atoms_Å": 0.0, "the_guest_lies": "beside or over the vacancy, rather than in it", "formation_energy_eV": {"rev-vdW-DF2": 0.35, "RPBE": 0.57, "BEEF-vdW": 0.32, "r²SCAN+rVV10": 0.27, "range": "0.30 eV, 79% of their mean size", "signs": "agree"}, "energy_over_that_at_4.6_Å_eV": {"rev-vdW-DF2": -4.06, "RPBE": -4.07, "BEEF-vdW": -4.01, "r²SCAN+rVV10": -4.11, "range": "0.10 eV, 2% of their mean size", "signs": "agree"}, "in_rev-vdW-DF2": {"move_off_the_site_Å": 2.06, "height_over_the_clean_face's_outermost_atoms_Å": 1.16, "nearest_neighbours_Å": {"Ru": [2.04, 2.18]}, "bader_charge_e": -0.62, "largest_move_of_a_film_atom_Å": 0.1, "it_and_its_neighbours_Å": "F 0.00 0.00 1.16; Ru 1.39 -0.98 0.03; Ru -0.11 1.16 -0.69"}}, {"site_under_the_outermost_atoms_Å": 0.7, "the_guest_lies": "beside or over the vacancy, rather than in it", "formation_energy_eV": {"rev-vdW-DF2": 1.07, "RPBE": 1.23, "BEEF-vdW": 0.94, "r²SCAN+rVV10": 0.93, "range": "0.30 eV, 29% of their mean size", "signs": "agree"}, "energy_over_that_at_4.6_Å_eV": {"rev-vdW-DF2": -3.34, "RPBE": -3.42, "BEEF-vdW": -3.38, "r²SCAN+rVV10": -3.45, "range": "0.11 eV, 3% of their mean size", "signs": "agree"}, "in_rev-vdW-DF2": {"move_off_the_site_Å": 2.13, "height_over_the_clean_face's_outermost_atoms_Å": 0.95, "nearest_neighbours_Å": {"Ru": [2.18, 2.27, 2.4]}, "bader_charge_e": -0.67, "largest_move_of_a_film_atom_Å": 0.06, "it_and_its_neighbours_Å": "F 0.00 0.00 0.95; Ru 1.39 -0.07 -0.73; Ru -0.02 2.04 -0.03; Ru -0.02 -2.19 -0.03"}}, {"site_under_the_outermost_atoms_Å": 3.0, "the_guest_lies": "in the site", "formation_energy_eV": {"rev-vdW-DF2": 4.42, "RPBE": 4.66, "BEEF-vdW": 4.33, "r²SCAN+rVV10": 4.38, "range": "0.33 eV, 7% of their mean size", "signs": "agree"}, "energy_over_that_at_4.6_Å_eV": {"rev-vdW-DF2": 0.01, "RPBE": 0.02, "BEEF-vdW": 0.01, "r²SCAN+rVV10": 0.0, "range": "0.02 eV, of values near zero", "signs": "too near zero to tell"}, "in_rev-vdW-DF2": {"move_off_the_site_Å": 0.67, "height_over_the_clean_face's_outermost_atoms_Å": -3.37, "nearest_neighbours_Å": {"Ru": [2.2, 2.25, 2.53, 2.55, 2.58, 2.59]}, "bader_charge_e": -0.68, "largest_move_of_a_film_atom_Å": 0.08, "it_and_its_neighbours_Å": "F 0.00 0.00 -3.37; Ru 0.78 -0.01 -5.43; Ru 2.21 -0.01 -2.96; Ru -0.58 2.15 -4.58; Ru -0.58 -2.17 -4.58; Ru 0.79 2.16 -2.21; Ru 0.79 -2.18 -2.21"}}, {"site_under_the_outermost_atoms_Å": 4.6, "the_guest_lies": "in the site", "formation_energy_eV": {"rev-vdW-DF2": 4.41, "RPBE": 4.64, "BEEF-vdW": 4.32, "r²SCAN+rVV10": 4.38, "range": "0.32 eV, 7% of their mean size", "signs": "agree"}, "in_rev-vdW-DF2": {"move_off_the_site_Å": 0.63, "height_over_the_clean_face's_outermost_atoms_Å": -4.35, "nearest_neighbours_Å": {"Ru": [2.22, 2.28, 2.51, 2.53, 2.62, 2.64]}, "bader_charge_e": -0.69, "largest_move_of_a_film_atom_Å": 0.09, "it_and_its_neighbours_Å": "F 0.00 0.00 -4.35; Ru 2.20 0.01 -4.63; Ru 0.76 0.01 -2.21; Ru 0.76 -2.16 -5.38; Ru 0.76 2.18 -5.38; Ru -0.61 -2.16 -3.00; Ru -0.61 2.18 -3.00"}}], "doubts": ["Some of these results are doubtful; see the notes after them."], "notes_on_the_results": {"doubts": ["The state at 0.7 Å isn't the lowest that was found. A structure with the guest over 2.4 Å from the site lies 0.21 eV lower, in rev-vdW-DF2 on the structures' mesh, and such structures weren't sought for themselves."]}, "run_times": ["rev-vdW-DF2 single points on a crystal at several volumes in VASP (2 atoms): 370 s on 16 vCPUs (AMD EPYC).", "RPBE single points on a crystal at several volumes in VASP (2 atoms): 45 s on 16 vCPUs (AMD EPYC).", "BEEF-vdW single points on a crystal at several volumes in VASP (2 atoms): 384 s on 16 vCPUs (AMD EPYC).", "r²SCAN+rVV10 single points on a crystal at several volumes in VASP (2 atoms): 132 s on 16 vCPUs (AMD EPYC).", "a search with the learned potential PET-MAD, 5 runs (60 atoms): 47 to 266 s each on 16 vCPUs (AMD EPYC, Intel Xeon).", "rev-vdW-DF2 relaxation of a slab in VASP, with the learned potential PET-MAD choosing the steps, 10 runs (60 atoms): 1,145 to 1,785 s each on 16 vCPUs (AMD EPYC, Intel Xeon).", "rev-vdW-DF2 single point on a slab in VASP, with Bader's charges by critic2, 6 runs (60 atoms): 820 to 1,452 s each on 16 vCPUs (AMD EPYC, Intel Xeon).", "RPBE, BEEF-vdW and r²SCAN+rVV10 single points on a slab in VASP, 5 runs (60 atoms): 2,669 to 5,512 s each on 16 vCPUs (AMD EPYC, Intel Xeon).", "rev-vdW-DF2 test for spin in VASP, 5 runs (60 atoms): 1,815 to 4,574 s each on 16 vCPUs (AMD EPYC, Intel Xeon).", "rev-vdW-DF2 relaxation of a molecule, and its single points in four functionals, in VASP, 2 runs (2 atoms): 132 to 278 s each on 16 vCPUs (AMD EPYC, Intel Xeon)."]}